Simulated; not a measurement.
{"formula": "LuMoO4", "space_group": "C2/c", "property": "surface energy and band edges", "of": {"face": "(1 1 0)", "termination": "LuO, with O at 0.39 Å beneath it as cut"}, "method": {"name": "r²SCAN+U (U = 2.7 eV on Mo) on a slab, with HSE06 for the band edges that are marked so", "program": "dft", "known_error": "Magnets with a gap are untested, and on ten faces of other crystals ionisation energies were on average 0.8 eV too low in r²SCAN and 0.4 eV off in HSE06, and up to 1.7 and 1.1 too low. No slab in those tests had a U."}, "notes": ["Those differ slightly, which adds to the error of any difference between the runs, and can by itself fail a check.", "The slab was started in the crystal's magnetic order, and no other was tried at the face.", "The moments are sizes, for each element's outermost atoms, however deep those lie. Each is within a sphere whose radius is about 0.4 of its atom's shortest bond, so a change in that bond at the face changes the value by that alone.", "The cut breaks 19.9 Lu–O (2.25 to 2.43 Å) bonds per nm², for the two new faces together.", "The slab is bare and stoichiometric. A learned potential (PET-OMat) chose its cut and starting positions, from which r²SCAN+U relaxed it, with its middle held. A reconstruction may have been missed.", "The remaining notes are on the crystal's structure and ground state.", "The gap in r²SCAN+U may be too narrow, but a U on Mo or W can also open a gap in a crystal that is really a metal.", "r²SCAN+U can choose the wrong magnetic order, or give one to a crystal that really has none.", "A U can give moments to a compound with one d electron that really has none, as it does the metal SrVO₃, and VO₂, whose ions really pair."], "caution": "Some of these results are doubtful; see the notes after them.", "structure": {"cell": {"a": 6.89, "b": 10.843, "c": 5.028, "beta": 131.41}, "sites": [["Lu", "4e", 0, 0.1317, 0.25], ["Mo", "4e", 0, 0.6018, 0.25], ["O", "8f", 0.1508, 0.2924, 0.6428], ["O", "8f", 0.2458, 0.4664, 0.2129]], "relaxed_in": "r²SCAN+U (U = 2.7 eV on Mo)", "starting_structure": "a calculated one from the Alexandria database", "slab": {"atoms": 120, "thickness_A": 23.3, "surface_cell": {"a": 6.42, "b": 9.83, "gamma": 73.1}}}, "values": {"surface_energy_J_per_m2": 1.21, "ionisation_energy_eV": 3.93, "electron_affinity_eV": 2.73, "ionisation_energy_hse06_eV": 3.92, "electron_affinity_hse06_eV": 2.4, "gap_at_face_eV": 1.2, "tensile_surface_stress_averaged_over_directions_N_per_m": 1.2, "outer_atoms_move_out_from_slab_middle_A": {"O": 0.29, "Lu": -0.35}, "moment_within_spheres_of_topmost_atoms_μB": {"Mo": 0.47}, "their_moment_within_spheres_in_the_crystal_μB": {"Mo": 0.49}}, "ground_state": {"method": "r²SCAN+U", "program": "dft", "energy_above_hull_meV_per_atom": 0, "magnetic_order": "antiferromagnetic"}, "notes_on_the_results": {"notes": ["In HSE06 the crystal and the slab may have their open shells in different states, so its band edges are less sure.", "In the slab's middle, the orbitals that have a U started from the crystal's own filling. Near its faces they went on from a thinner slab's, which had started from that too. The free atoms were slightly shaken. Some or all of the outer Mo ions ended in another filling than the crystal's. The outer ions' other fillings weren't searched, and one may lie lower.", "The remaining notes are on the crystal's structure and ground state.", "A U works against bonds between atoms of Mo or W, and favours moments in their place: in our tests with r²SCAN, it removed the pairs of MoO₂'s measured structure, and took the real La₂Mo₂O₇ from 9 to 67 meV per atom above the hull. Here such atoms have moments and lie near enough to bond, so those moments, the structure and any gap may be false, and the crystal may seem more stable than it is."]}, "run_times": {"this_property": ["The learned potential PET-OMat, first guess at the structure, which DFT may not use (24 atoms): 10 s on 4 vCPUs (AMD EPYC).", "The learned potential PET-OMat, screening and relaxations of candidate slabs, 4 runs: from 97 s (at most 96 atoms, 1 face) to 13 min (at most 96 atoms, 11 faces) on 16 vCPUs (AMD EPYC), summing to 25 min.", "r²SCAN+U relaxation in a fixed cell, 9 runs (spin-polarised): from 40 s (24 atoms, 40 k-points, 6 steps) to 6.1 min (120 atoms, 6 k-points, cell with vacuum, 7 steps) on 16 vCPUs (AMD EPYC), summing to 24 min.", "r²SCAN+U single point, 13 runs (spin-polarised): from 16 s (24 atoms, 48 k-points) to 6.5 min (120 atoms, 12 k-points, cell with vacuum) on 16 vCPUs (AMD EPYC), summing to 18 min.", "r²SCAN+U single point with band energies, 4 runs (spin-polarised): from 16 s (24 atoms, 30 k-points, bands at 1 k-point) to 8.9 min (120 atoms, 12 k-points, bands at 17 k-points, cell with vacuum) on 16 vCPUs (AMD EPYC), summing to 20 min.", "HSE06 single point with band energies (24 atoms, 30 k-points, bands at 2 k-points, spin-polarised): 64 s on 16 vCPUs (AMD EPYC).", "PBEsol+U single point (24 atoms, 12 k-points, spin-polarised): 18 s on 4 vCPUs (Intel Xeon Platinum 8488C).", "PBEsol+U single point (24 atoms, 12 k-points, spin-polarised): 3 s on one H100 GPU.", "PBEsol+U search for the lowest filling of the orbitals (24 atoms, 12 k-points, spin-polarised, light settings): 1.9 min on 4 vCPUs (AMD EPYC 9R14).", "HSE06 single point with band energies (24 atoms, 30 k-points, bands at 2 k-points, spin-polarised): 6.7 min on 16 vCPUs (AMD EPYC).", "HSE06 single point, 2 runs (48 atoms, spin-polarised, cell with vacuum): 39 min (6 k-points) and 2.5 h (8 k-points) on 16 vCPUs (AMD EPYC).", "HSE06 single point (72 atoms, 4 k-points, spin-polarised, cell with vacuum): 49 min on 32 vCPUs (AMD EPYC).", "Together these used 102 vCPU-hours and 3 s of an H100.", "These runs were for 3 cuts of its faces together."]}}